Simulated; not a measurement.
{"formula": "CuGaS2", "space_group": "I-42d", "property": "the electronic and static permittivities, Born charges and optical vibrations at Γ", "method": {"name": "the dielectric response, starting from the crystal as relaxed in revPBE+D3", "program": "our DFT code", "run_in": "revPBE+D3", "as_run": ["Our DFT code calculated the response to a field and the vibrations at Γ by perturbation theory in revPBE+D3, for the relaxed crystal. The k-mesh may be coarse for the vibrations. It wasn't refined further, since a small error in their forces would change the static permittivity by under 4%."], "by_quantity": ["birefringence: revPBE+D3, of the electrons alone, at long wavelengths; in size", "refractive index: revPBE+D3, of the electrons alone, at long wavelengths"], "in_general": "Perturbation theory gives the electronic permittivity and, except in most magnets, the Born charges. Where it can't take the ground state's functional, another stands in. Harmonic vibrations give the ions' part. Against measurements, r²SCAN's electronic permittivity was typically 5% off (HSE06's 2%), at worst 31% high or 66% low, and the top frequency 3%. Across 120 crystals, r²SCAN's static permittivity was typically 4% off below 20, and 21% above. Our DFT code gives the electrons' response and force constants. A repeat uses VASP. Our own scripts take slopes where runs give only forces or Berry phases, impose symmetry and sum rules, find the modes, and apply Gonze and Lee's formulas.", "caveats": ["In our tests r²SCAN's ε∞ was 7% above measurement in GaAs, but 29% in Cu₂O, whose band edge has d states."]}, "notes": ["Our DFT code calculated the response to a field and the vibrations at Γ by perturbation theory in revPBE+D3, for the relaxed crystal. The k-mesh may be coarse for the vibrations. It wasn't refined further, since a small error in their forces would change the static permittivity by under 4%."], "caution": "Some of these results are doubtful; see the notes after them.", "values": {"electronic_permittivity": 8.25, "static_permittivity": 10.4, "refractive_index": 2.872, "birefringence": 0.006, "lowest_optical_vibration_at_Γ_in_cm⁻¹": 75, "highest_vibration_at_Γ_without_the_longitudinal_shift_in_cm⁻¹": 371, "highest_vibration_at_Γ_with_the_longitudinal_shift_in_cm⁻¹": 396}, "structure": {"cell": {"a": 5.279, "c": 10.443}, "sites": [["Cu", "4a", 0, 0, 0], ["Ga", "4b", 0, 0, 0.5], ["S", "8d", 0.2471, 0.25, 0.125]], "relaxed_in": "revPBE+D3", "starting_structure": "a measured one from the Crystallography Open Database"}, "notes_on_the_results": {"notes": ["Electronic permittivity ε∞, with the ions held: 8.26 in the plane of a and b and 8.23 along c, with a mean of 8.25. Well below the gap and above the vibrations, the mean gives a refractive index of 2.872, and the birefringence is 0.006, with the lower index for a field along c. In revPBE+D3, whose gaps are usually too narrow, the least direct gap is only 0.99 eV, so the index and the figures that follow from it may be too large. In our tests r²SCAN's ε∞ was 7% above measurement in GaAs, but 29% in Cu₂O, whose band edge has d states.", "Born charges in e, as means over directions: Cu +0.61, Ga +2.74, S −1.67 (principal values −2.61, −1.43 and −0.97).", "Static permittivity, with the ions free and the cell held: 10.2 in the plane of a and b and 10.9 along c, with a mean of 10.4. Of the 2.19 that the ions add to the mean, 0.63 comes from the vibration at 341 cm⁻¹ (kinetic energy 69% S and 28% Ga), 0.49 from that at 288 cm⁻¹ (75% S and 18% Cu) and 0.44 from that at 274 cm⁻¹ (72% S and 20% Cu). The lowest vibration that adds 0.1 or more is at 97 cm⁻¹ (47% Cu, 39% Ga and 14% S), and adds 0.13. The polar vibrations' mean frequency, weighted by what each adds and taken over inverse squares, is 250 cm⁻¹.", "Optical vibrations at Γ, without the longitudinal shift, in cm⁻¹: 75* (×2), 97*, 107, 114* (×2), 180* (×2), 203, 274*, 288* (×2), 311, 319, 341* (×2), 353, 363* (×2), 367, 371*. Those marked * are infrared-active. The lowest one's kinetic energy is 69% Cu, 19% S and 12% Ga, and the highest one's 82% S and 17% Ga. With the field that a long polar wave brings, the highest frequency in any direction is 396 cm⁻¹, and that vibration's kinetic energy is 77% S and 23% Ga."], "on_the_method": {"caveats": ["In revPBE+D3, whose gaps are usually too narrow, the least direct gap is only 0.99 eV, so the index and the figures that follow from it may be too large."]}}, "run_times": {"this_calculation": ["Our DFT code, revPBE+D3 DFPT Γ-point phonons, permittivity and Born charges with their ground state (8 atoms, 147 k-points, 2,560-point k-mesh for the field's response in a reduced basis): 4.7 min on 16 vCPUs (Intel Xeon)."]}}